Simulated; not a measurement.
{"formula": "CoCrTe4", "space_group": "P2/m", "property": "plasma frequency and Fermi velocity", "method": {"name": "r²SCAN+rVV10", "program": "The DFT code and BoltzTraP2 26.3.1", "known_error": "In our tests on 28 metals, its plasma frequencies missed the measured ones by 13% in the median and were mostly too high, most of all in the magnets Fe and FeSn, at 1.7 and 2.6 times the measured."}, "notes": ["BoltzTraP2 interpolated the bands from 522 irreducible k-points. The sums over the Fermi surface are at 300 K, without spin–orbit coupling. The plasma frequency is Drude's, unscreened. All electrons are taken to have one mean free path λ, which isn't calculated. Correlations that make electrons heavier are left out.", "These are the figures of the magnetic order that is given, and can change much with that order.", "The remaining notes are on the crystal's structure and ground state.", "r²SCAN+rVV10 can give a metal moments that are too large, or that the real one lacks, and can choose the wrong order."], "values": {"plasma_frequency_eV": 3.19, "rms_fermi_velocity_1e5_m_per_s": 4.33, "resistivity_times_mean_free_path_1e-16_ohm_m2": 22.7, "lowest_plasma_frequency_eV": 2.05, "highest_plasma_frequency_eV": 4.1, "resistivity_times_mean_free_path_along_best_axis_1e-16_ohm_m2": 13.9, "resistivity_times_mean_free_path_along_worst_axis_1e-16_ohm_m2": 51.7}, "structure": {"cell": {"a": 5.787, "b": 3.796, "c": 6.627, "beta": 89.29}, "sites": [["Co", "1a", 0, 0, 0], ["Cr", "1f", 0, 0.5, 0.5], ["Te", "2m", 0.2561, 0, 0.6784], ["Te", "2n", 0.237, 0.5, 0.1494]], "relaxed_in": "r²SCAN+rVV10", "starting_structure": "a calculated one from the Alexandria database"}, "ground_state": {"method": "r²SCAN+rVV10", "program": "dft", "energy_above_hull_meV_per_atom": 54, "magnetic_order": "antiferromagnetic"}, "notes_on_the_results": {"notes": ["The plasma frequency is 4.10 eV along b, 3.09 at 14° from the normal to the ab plane and 2.05 at 14° from a, with a root mean square of 3.19. On their own k-mesh, these sums have 0.50 states per eV and atom at the Fermi level.", "The resistivity times λ is 13.9 × 10⁻¹⁶ Ω m² along b, 24.5 at 13° from the normal to the ab plane and 51.7 at 13° from a, with a harmonic mean of 22.7."]}, "run_times": {"this_property": ["r²SCAN+rVV10 single point with band energies, 5 runs (12 atoms, 324 k-points, spin-polarised): from 36 s (bands at 77 k-points) to 75 s (bands at 522 k-points) on 16 vCPUs (AMD EPYC), summing to 4.4 min.", "BoltzTraP2, band interpolation and Boltzmann transport, 3 runs (12 atoms, 14 bands): from 4 s (77 irreducible k-points) to 5 s (522 irreducible k-points) on 4 vCPUs (Intel Xeon), summing to 13 s.", "Together these used 71 vCPU-minutes."]}}